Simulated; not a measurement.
{"subject": "A step of wet etching: the Si–H bond of Si–H at a corner of a ten-atom cage cut from silicon and capped with H, as on a (111) face, attacked in water by HF₂⁻ with NH₄⁺, with 3 further water molecules", "context": "The cluster is a free molecule that stands for one site of silicon, with no lattice to hold it. The etchant is met in buffered HF. Clusters and etchants are crossed systematically, so this needn't be a workable etch, and one step's rate isn't a film's etch rate.", "cluster_smiles": "[SiH2]1[SiH]2[SiH2][SiH]3[SiH2][SiH]1[SiH2][Si:1]([H:2])([SiH2]2)[SiH2]3", "etchant_smiles": "[F-:3].F.[NH4+]", "numbered_atoms": "1 is the centre, 2 leaves it, and 3 or an atom like it attacks. Protons on N, O, S and halogens are free to move, so the names are of the starting forms.", "total_charge": 0, "method": {"search": "A learned potential (OrbMol-v2), with a correction for the solvent that we fitted to DFT, searched at random for the complexes, intermediates and saddles, with protons passing directly or by way of the other molecules. It kept only paths on which the named etchant breaks the named bond, though a water may bind the centre too, and which leave the cluster's other bonds whole. So an attack by another of the molecules, on another bond or on a capping group may be faster. Most of that search ran on a quicker network that we taught to copy the potential, which then refined the lowest. All structures are closed shells, so no path by way of radicals, or of the solid's own electrons and holes, was searched.", "structures_and_vibrations": "B3LYP-D4 in PySCF, in a C-PCM continuum of water with SMD's radii (but at least 2 Å for metals), then converged the lowest candidates, followed each saddle downhill to both its ends by relaxations in short steps, and gave the vibrations, by differences of its forces. Its basis is def2-SVP on H to F, and def2-TZVP on heavier atoms without the main groups' f functions, with diffuse functions on N, chalcogens and halogens. Every structure, vibration and energy here is from DFT or beyond. ", "energies": "Final energies are single points by PySCF, in the def2-TZVPD basis with density fitting, in SMD's continuum of water at 25 °C, with SMD18's radii for Br and I and at least 2 Å for each metal. Elements past Kr have def2's scalar-relativistic core potentials, and there is no other relativity, no spin–orbit coupling and no counterpoise correction. The second continuum is C-PCM, with 1.2 times the van der Waals radii (1.32 Å for H, and at least 2.4 Å for metals) and no surface tensions. The values in a vacuum are on the same structures. There most ions with two or more negative charges don't bind their last electrons, which only the basis holds in. CCSD(T) is a composite estimate of its basis limit in a vacuum, with ωB97M-V's solvation energy added: Hartree–Fock in quadruple zeta, MP2's correlation extrapolated from triple and quadruple zeta (both by PySCF), and Psi4's DLPNO-CCSD(T) less its local MP2 in triple zeta, with its normal cut-offs, but for a tight one on pairs and looser ones on triples. The bases are jun-cc-pV(n+d)Z for H, B to F and Al to Cl, cc-pwCVnZ for the d block, and aug-cc-pwCVnZ less its highest diffuse shell for the heavier p block, with core potentials from Cu on. The d block's outer cores and the heavier p block's d shells are correlated, and other cores are frozen. On 14 small reactions of ours, the local approximation was 0.014 eV (0.6% of their mean size) from canonical CCSD(T) on average, and at most 0.04 eV (3%), and bound every complex a little too weakly.", "charges_and_bond_orders": "Charges, Wiberg's bond orders (both in intrinsic atomic orbitals) and frontier levels are ωB97M-V's in SMD. Atoms are numbered by their lines in that point's own structure, and angles are in degrees.", "free_energies": "A free energy adds to each method's energy the zero-point and thermal terms of a rigid rotor and harmonic oscillator, with Grimme's free-rotor entropy for soft modes, at 1 mol/L. Each state is the lowest arrangement that was found for it, with no symmetry number or entropy of conformers, so values are for one bond. Changes of conformer and of hydrogen bonds, the moves of protons away from an intermediate's centre or within the reactants' and products' complexes, and a metal's uptake of water are all taken to be fast.", "barriers_and_rates": "The barrier is the largest rise in free energy along the path, from the separate reactants, their complex, or any intermediate that is reached before that rise's top. B3LYP-D4, with estimated thermal terms, judges which minima off the path are so reached. But where such a minimum seemed deep enough to raise the barrier, and its way in lay within about 30 kJ/mol of that top, ωB97M-V at 25 °C settles it for all methods. Every method's barrier is along the path that is lowest by ωB97M-V, which needn't be its own lowest. Rates are Eyring's, with no tunnelling or recrossing. The continuum is that of pure water at 25 °C at every temperature, which is a rough stand-in for a hot or concentrated bath, and its own entropy is counted in the energy. Bringing molecules together costs a gas's entropy here, so a barrier from the separate reactants probably grows too fast with temperature, by roughly 15 kJ/mol in 100 K, and these rates give no reliable activation energy."}, "known_errors": "These calculations missed their check against measurements, in every method. On 31 measured rates of molecules in water, ωB97M-V's barriers are 13 kJ/mol (17%) off on average, which is over a hundredfold in rate. It orders 49 of 53 clearly different pairs of molecules' rates rightly, but its differences are about as far off as the measured ones are large. Against 19 etch rates of Si, Ge and their compounds, each taken as one site's barrier, it's 27 kJ/mol (30%) off, and orders only 16 of 21 clear pairs rightly, so it doesn't predict selectivities. Its 22 activation energies are 30 kJ/mol (51%) too low on average. No molecule tested an oxidation, fluoride's attack on Si, or any bond of Si or Ge but Si–O, and nothing tested HfO₂, ZrO₂, a low-k film or any III–V compound but AlN. For Si–Si and Si–H bonds, ωB97M-V's barriers are 4 kJ/mol (5%) off on average against five etch rates of silicon, in baths with no oxidant. In our own tests, three new searches in place of the one, with an earlier and less thorough way of following them up, moved 102 barriers by 4 kJ/mol (6%) on average, 13 of them by over 10, and by at most 26. Converging and vibrating the structures again in a triple-zeta basis on every atom moved 21 smaller cases' barriers by 1.2 kJ/mol (1.4%) on average, and by at most 4. The forces leave out the grid's response. Adding it, on a finer grid, moved 34 structures' free energies by 0.3 kJ/mol on average (0.4% of a typical barrier), and by at most 3.", "separate_reactants": {"about": "The zero of every level is the cluster alone at 1 mol/L, and the etchant together with its waters at 1 mol/L, each in the continuum. That leaves out the coming together of HF₂⁻ and NH₄⁺ from a dilute bath, whose free energy is +11 kJ/mol by ωB97M-V at 1 mol/L, from three waters round each.", "cluster": {"centre": "Si8", "centre's_charge": 0.03, "centre's_neighbours": [{"atoms": "Si8–H22", "group": "H, which leaves", "length_ang": 1.492, "bond_order": 0.96, "charge": -0.08}, {"atoms": "Si8–Si7", "group": "SiH₂(Si)", "length_ang": 2.347, "bond_order": 0.99, "charge": 0.24, "angle_from_the_leaving_atom": 110}, {"atoms": "Si8–Si9", "group": "SiH₂(Si)", "length_ang": 2.347, "bond_order": 0.99, "charge": 0.24, "angle_from_the_leaving_atom": 110}, {"atoms": "Si8–Si10", "group": "SiH₂(Si)", "length_ang": 2.347, "bond_order": 0.99, "charge": 0.24, "angle_from_the_leaving_atom": 110}], "highest_filled_eV": -9.508, "lowest_empty_eV": 0.382}, "etchant_with_its_waters": {"molecules": "HF₂⁻ + NH₄⁺ + 3 H₂O", "highest_filled_eV": -11.541}}, "mechanism": "direct: no adduct of the new group was found to lie on the path", "lowest_path_found": [{"point": "the reactants' complex", "molecules": "Si₁₀H₁₆ + HF₂⁻ + NH₄⁺ + 3 H₂O", "free_energy_at_25_C_kJ_per_mol": {"ωB97M-V": 29.7, "PBE0-D3(BJ)": 26.9, "r²SCAN-D4": 30.4, "LC-ωPBE-D3(BJ)": 24.3, "ωB97M-V in C-PCM": 37.5}, "energy_without_thermal_terms_by_ωB97M-V_kJ_per_mol": -20.8, "centre": "Si8", "centre's_charge": 0.03, "centre's_neighbours": [{"atoms": "Si8–H9", "group": "H, which leaves", "length_ang": 1.493, "bond_order": 0.96, "charge": -0.08}, {"atoms": "Si8–Si7", "group": "SiH₂(Si)", "length_ang": 2.347, "bond_order": 0.99, "charge": 0.24, "angle_from_the_leaving_atom": 109}, {"atoms": "Si8–Si10", "group": "SiH₂(Si)", "length_ang": 2.347, "bond_order": 0.99, "charge": 0.25, "angle_from_the_leaving_atom": 110}, {"atoms": "Si8–Si11", "group": "SiH₂(Si)", "length_ang": 2.346, "bond_order": 0.99, "charge": 0.23, "angle_from_the_leaving_atom": 110}], "imaginary_modes_counted_as_real_per_cm": ["6i"]}, {"point": "saddle 1", "what": "Between the two ends of its descents, Si8–F12 forms, Si8–H9 breaks and H33 moves from F13 to H9.", "unstable_mode_per_cm": "434i", "that_mode_mostly_changes": ["H9–H33", "F13–H33", "Si8–H9"], "free_energy_at_25_C_kJ_per_mol": {"ωB97M-V": 125.2, "PBE0-D3(BJ)": 120.2, "r²SCAN-D4": 108.0, "LC-ωPBE-D3(BJ)": 136.1, "ωB97M-V in C-PCM": 133.4}, "energy_without_thermal_terms_by_ωB97M-V_kJ_per_mol": 79.3, "centre": "Si8", "centre's_charge": 0.53, "centre's_neighbours": [{"atoms": "Si8–H9", "group": "H, which leaves", "length_ang": 1.726, "bond_order": 0.39, "charge": -0.27}, {"atoms": "Si8–Si7", "group": "SiH₂(Si)", "length_ang": 2.36, "bond_order": 0.94, "charge": 0.21, "angle_from_the_leaving_atom": 84}, {"atoms": "Si8–Si10", "group": "SiH₂(Si)", "length_ang": 2.35, "bond_order": 0.95, "charge": 0.2, "angle_from_the_leaving_atom": 89}, {"atoms": "Si8–Si11", "group": "SiH₂(Si)", "length_ang": 2.43, "bond_order": 0.82, "charge": 0.11, "angle_from_the_leaving_atom": 167}, {"atoms": "Si8–F12", "group": "F", "length_ang": 1.713, "bond_order": 0.48, "charge": -0.6, "hydrogen_bonds_accepted": 1, "angle_from_the_leaving_atom": 81}], "other_changing_bonds": [{"atoms": "H9–H33", "length_ang": 1.026, "bond_order": 0.35}, {"atoms": "F13–H33", "length_ang": 1.124, "bond_order": 0.43}]}, {"point": "the products' complex", "molecules": "Si₁₀H₁₅F + F⁻ + NH₄⁺ + H₂ + 3 H₂O", "free_energy_at_25_C_kJ_per_mol": {"ωB97M-V": -7.7, "PBE0-D3(BJ)": 1.7, "r²SCAN-D4": -6.1, "LC-ωPBE-D3(BJ)": -3.0, "ωB97M-V in C-PCM": 3.8}, "energy_without_thermal_terms_by_ωB97M-V_kJ_per_mol": -42.1, "centre": "Si8", "centre's_charge": 0.56, "centre's_neighbours": [{"atoms": "Si8–H9", "group": "H₂, which leaves", "length_ang": 5.563, "bond_order": 0, "charge": -0.01}, {"atoms": "Si8–Si7", "group": "SiH₂(Si)", "length_ang": 2.347, "bond_order": 0.96, "charge": 0.2}, {"atoms": "Si8–Si10", "group": "SiH₂(Si)", "length_ang": 2.348, "bond_order": 0.97, "charge": 0.22}, {"atoms": "Si8–Si11", "group": "SiH₂(Si)", "length_ang": 2.349, "bond_order": 0.96, "charge": 0.21}, {"atoms": "Si8–F12", "group": "F", "length_ang": 1.664, "bond_order": 0.58, "charge": -0.57, "hydrogen_bonds_accepted": 1}]}], "barrier": {"at_25_C_kJ_per_mol": {"ωB97M-V": 125.2, "PBE0-D3(BJ)": 120.2, "r²SCAN-D4": 108.0, "LC-ωPBE-D3(BJ)": 136.1, "ωB97M-V in C-PCM": 133.4}, "range_over_the_methods_kJ_per_mol": 28.1, "that_range_as_percent_of_ωB97M-V's_barrier": 22, "by_ωB97M-V_it_runs": "from the separate reactants to saddle 1", "its_parts_by_ωB97M-V_kJ_per_mol": {"energy_in_a_vacuum": 74.9, "the_continuum": 4.4, "zero_point_energy": -4.5, "thermal_enthalpy": 3.6, "minus_T_times_entropy": 46.7}, "the_same_rise_by_the_structures'_B3LYP-D4_kJ_per_mol": 146.5}, "rates": [{"celsius": 25, "barrier_by_ωB97M-V_kJ_per_mol": 125.2, "log10_of_the_rate_per_second_with_1_mol_per_L_of_etchant_with_its_parts_together": {"ωB97M-V": -9.1, "PBE0-D3(BJ)": -8.3, "r²SCAN-D4": -6.1, "LC-ωPBE-D3(BJ)": -11.0, "ωB97M-V in C-PCM": -10.6}}, {"celsius": 80, "barrier_by_ωB97M-V_kJ_per_mol": 134.6, "log10_of_the_rate_per_second_with_1_mol_per_L_of_etchant_with_its_parts_together": {"ωB97M-V": -7.0, "PBE0-D3(BJ)": -6.3, "r²SCAN-D4": -4.5, "LC-ωPBE-D3(BJ)": -8.7, "ωB97M-V in C-PCM": -8.3}}], "another_path": {"mechanism": "associative: the centre takes a new group, and the bond breaks afterwards", "points": ["the reactants' complex", {"point": "saddle 2", "what": "Between the two ends of its descents, Si8–F12 forms, H33 moves from O16 to F13 and H41 moves from F12 to O16.", "unstable_mode_per_cm": "143i", "that_mode_mostly_changes": ["Si8–F12", "F13–H33", "F12–H41", "O16–H33"], "free_energy_at_25_C_kJ_per_mol": {"ωB97M-V": 74.3, "PBE0-D3(BJ)": 74.8, "r²SCAN-D4": 73.5, "LC-ωPBE-D3(BJ)": 78.5, "ωB97M-V in C-PCM": 82.3}, "energy_without_thermal_terms_by_ωB97M-V_kJ_per_mol": 22.1, "centre": "Si8", "centre's_charge": 0.27, "centre's_neighbours": [{"atoms": "Si8–H9", "group": "H, which leaves", "length_ang": 1.489, "bond_order": 0.92, "charge": -0.12}, {"atoms": "Si8–Si7", "group": "SiH₂(Si)", "length_ang": 2.344, "bond_order": 0.97, "charge": 0.22, "angle_from_the_leaving_atom": 118}, {"atoms": "Si8–Si10", "group": "SiH₂(Si)", "length_ang": 2.436, "bond_order": 0.85, "charge": 0.09, "angle_from_the_leaving_atom": 92}, {"atoms": "Si8–Si11", "group": "SiH₂(Si)", "length_ang": 2.342, "bond_order": 0.97, "charge": 0.24, "angle_from_the_leaving_atom": 118}, {"atoms": "Si8–F12", "group": "F", "length_ang": 2.109, "bond_order": 0.18, "charge": -0.69, "hydrogen_bonds_accepted": 1, "angle_from_the_leaving_atom": 82}], "other_changing_bonds": [{"atoms": "F12–H41", "length_ang": 1.45, "bond_order": 0.19}, {"atoms": "F13–H33", "length_ang": 1.182, "bond_order": 0.37}, {"atoms": "O16–H33", "length_ang": 1.167, "bond_order": 0.46}, {"atoms": "O16–H41", "length_ang": 1.029, "bond_order": 0.65}], "other_imaginary_modes_counted_as_real_per_cm": ["12i"]}, {"point": "intermediate 1", "what": "an adduct", "molecules": "Si₁₀H₁₆F⁻ + HF + NH₄⁺ + 3 H₂O", "free_energy_at_25_C_kJ_per_mol": {"ωB97M-V": 66.8, "PBE0-D3(BJ)": 69.1, "r²SCAN-D4": 68.6, "LC-ωPBE-D3(BJ)": 76.0, "ωB97M-V in C-PCM": 73.9}, "energy_without_thermal_terms_by_ωB97M-V_kJ_per_mol": 11.7, "centre": "Si8", "centre's_charge": 0.38, "centre's_neighbours": [{"atoms": "Si8–H9", "group": "H, which leaves", "length_ang": 1.494, "bond_order": 0.9, "charge": -0.14}, {"atoms": "Si8–Si7", "group": "SiH₂(Si)", "length_ang": 2.348, "bond_order": 0.96, "charge": 0.2, "angle_from_the_leaving_atom": 119}, {"atoms": "Si8–Si10", "group": "SiH₂(Si)", "length_ang": 2.491, "bond_order": 0.78, "charge": 0.04, "angle_from_the_leaving_atom": 87}, {"atoms": "Si8–Si11", "group": "SiH₂(Si)", "length_ang": 2.346, "bond_order": 0.96, "charge": 0.21, "angle_from_the_leaving_atom": 119}, {"atoms": "Si8–F12", "group": "F", "length_ang": 1.902, "bond_order": 0.27, "charge": -0.67, "hydrogen_bonds_accepted": 1, "angle_from_the_leaving_atom": 87}], "imaginary_modes_counted_as_real_per_cm": ["7i"]}, {"point": "saddle 3", "what": "Between the two ends of its descents, Si8–H9 breaks and H37 moves from F13 to H9.", "unstable_mode_per_cm": "458i", "that_mode_mostly_changes": ["H9–H37", "F13–H37", "Si8–H9"], "free_energy_at_25_C_kJ_per_mol": {"ωB97M-V": 126.8, "PBE0-D3(BJ)": 121.2, "r²SCAN-D4": 113.0, "LC-ωPBE-D3(BJ)": 136.0, "ωB97M-V in C-PCM": 131.8}, "energy_without_thermal_terms_by_ωB97M-V_kJ_per_mol": 78.5, "centre": "Si8", "centre's_charge": 0.54, "centre's_neighbours": [{"atoms": "Si8–H9", "group": "H, which leaves", "length_ang": 1.824, "bond_order": 0.34, "charge": -0.28}, {"atoms": "Si8–Si7", "group": "SiH₂(Si)", "length_ang": 2.352, "bond_order": 0.95, "charge": 0.2, "angle_from_the_leaving_atom": 88}, {"atoms": "Si8–Si10", "group": "SiH₂(Si)", "length_ang": 2.422, "bond_order": 0.83, "charge": 0.12, "angle_from_the_leaving_atom": 167}, {"atoms": "Si8–Si11", "group": "SiH₂(Si)", "length_ang": 2.352, "bond_order": 0.95, "charge": 0.21, "angle_from_the_leaving_atom": 84}, {"atoms": "Si8–F12", "group": "F", "length_ang": 1.7, "bond_order": 0.5, "charge": -0.59, "hydrogen_bonds_accepted": 1, "angle_from_the_leaving_atom": 80}], "other_changing_bonds": [{"atoms": "H9–H37", "length_ang": 1.029, "bond_order": 0.38}, {"atoms": "F13–H37", "length_ang": 1.13, "bond_order": 0.42}]}, "the products' complex"], "barrier_at_25_C_kJ_per_mol": {"ωB97M-V": 126.8, "PBE0-D3(BJ)": 121.2, "r²SCAN-D4": 113.0, "LC-ωPBE-D3(BJ)": 136.0, "ωB97M-V in C-PCM": 131.8}}, "net_reaction": {"about": "That bond's reaction with the neutral reagent, between separate molecules in the continuum with no explicit water, each at 1 mol/L but for water, which is pure. Against eight measured equilibria, ωB97M-V's net reactions are 28 kJ/mol (109%) too favourable for the four in which HF replaces a borate's OH, and 6 (47%) off on average for the rest. Against the NBS tables (Wagman et al., J. Phys. Chem. Ref. Data 11, Suppl. 2, 1982), ωB97M-V in SMD hydrates a lone HF 14 kJ/mol (43%) too weakly, and a water 4 kJ/mol (16%) too strongly, which by itself makes the side with HF too high.", "smiles": "F + [SiH2]1[SiH]2[SiH2][SiH]3[SiH2][SiH]1[SiH2][SiH]([SiH2]2)[SiH2]3 >> F[Si]12[SiH2][SiH]3[SiH2][SiH]([SiH2][SiH]([SiH2]3)[SiH2]1)[SiH2]2 + [H][H]", "free_energy_at_25_C_kJ_per_mol": {"ωB97M-V": -69.2, "PBE0-D3(BJ)": -60.0, "r²SCAN-D4": -75.1, "LC-ωPBE-D3(BJ)": -63.1, "CCSD(T)": -64.7, "ωB97M-V in C-PCM": -73.7}, "energy_without_thermal_terms_by_ωB97M-V_kJ_per_mol": -64.9}, "other_saddles_or_held_points": {"about": "These are the structures' own B3LYP-D4 energies, with no thermal terms, above the reactants' complex. None is on the paths above.", "list": [{"between": ["the products' complex", "an intermediate with the bond broken and a new group on the centre"], "is_a_saddle": true, "energy_kJ_per_mol": 137.8, "changing_bonds_ang": ["H–H 1.08", "F–H 1.14", "O–H 1.21", "O–H 1.07", "O–H 1.43", "O–H 1.18"]}]}, "starts_in_the_search": 8798, "series": ["Si–H on cages cut from silicon, in which what changes is the site", "Si–H at a corner of a ten-atom cage cut from silicon and capped with H, as on a (111) face with each etchant"], "structures_ang": {"the separate cluster": ["Si 2.608 -0.470 -0.555", "Si 1.339 -1.629 1.045", "Si -0.480 -2.666 -0.016", "Si -1.821 -1.046 -1.058", "Si -0.543 0.114 -2.649", "Si 1.279 1.159 -1.601", "Si 0.479 2.664 0.014", "Si -0.793 1.516 1.619", "Si 0.545 -0.113 2.651", "Si -2.605 0.468 0.556", "H 3.126 -1.426 -1.574", "H 3.776 0.179 0.103", "H 2.189 -2.660 1.708", "H -1.287 -3.418 0.986", "H 0.016 -3.638 -1.030", "H -2.979 -1.706 -1.727", "H -0.052 -0.833 -3.688", "H -1.392 1.138 -3.322", "H 2.089 1.896 -2.615", "H -0.364 3.701 -0.643", "H 1.624 3.352 0.674", "H -1.299 2.478 2.642", "H -0.253 -0.840 3.678", "H 1.694 0.539 3.339", "H -3.433 -0.253 1.562", "H -3.466 1.494 -0.097"], "the reactants' complex": ["Si 3.243 2.038 2.575", "Si 3.706 -0.216 2.111", "Si 3.807 -0.533 -0.214", "Si 1.761 0.066 -1.200", "Si 1.354 2.330 -0.732", "Si 1.202 2.650 1.589", "Si -0.514 1.306 2.459", "Si -0.058 -0.955 2.022", "H -1.151 -1.799 2.588", "Si 1.989 -1.543 3.007", "Si 0.063 -1.278 -0.298", "F -3.685 -2.871 -0.633", "F -2.602 -3.377 -2.577", "N -3.949 -0.373 0.351", "O -1.487 0.891 -3.486", "O -2.778 1.635 -1.198", "O -0.894 -1.755 -3.814", "H 3.175 2.244 4.049", "H 4.336 2.900 2.044", "H 5.010 -0.597 2.727", "H 4.113 -1.961 -0.510", "H 4.906 0.295 -0.784", "H 1.844 -0.134 -2.676", "H 0.092 2.775 -1.385", "H 2.465 3.159 -1.278", "H 0.915 4.085 1.879", "H -0.627 1.528 3.928", "H -1.815 1.687 1.841", "H 1.920 -1.347 4.482", "H 2.275 -2.983 2.751", "H 0.355 -2.708 -0.590", "H -1.245 -0.937 -0.909", "H -3.130 -3.120 -1.615", "H -4.951 -0.165 0.421", "H -3.483 0.351 -0.252", "H -3.819 -1.334 -0.053", "H -3.542 -0.341 1.291", "H -1.264 -0.069 -3.591", "H -0.640 1.357 -3.566", "H -2.128 2.106 -0.655", "H -2.277 1.345 -2.003", "H -1.532 -2.350 -3.349", "H -0.958 -2.000 -4.749"], "saddle 1": ["Si -2.201 -2.954 2.092", "Si -1.217 -3.078 -0.035", "Si 0.894 -4.086 0.131", "Si 2.242 -2.780 1.535", "Si 1.285 -2.823 3.673", "Si -0.804 -1.768 3.558", "Si -0.544 0.437 2.778", "Si 0.143 0.552 0.523", "H -1.156 1.677 0.372", "Si -0.992 -0.913 -0.922", "Si 2.289 -0.572 0.728", "F 0.994 1.848 -0.203", "F -2.085 3.261 -0.749", "N 0.340 4.446 -1.530", "O 1.990 1.300 -2.844", "O 0.287 3.150 -4.004", "O -2.269 2.278 -3.322", "H -2.444 -4.327 2.619", "H -3.524 -2.272 1.994", "H -2.093 -3.884 -0.937", "H 1.501 -4.184 -1.227", "H 0.759 -5.472 0.663", "H 3.615 -3.367 1.590", "H 1.130 -4.224 4.159", "H 2.153 -2.102 4.646", "H -1.433 -1.732 4.912", "H 0.475 1.112 3.636", "H -1.829 1.165 2.992", "H -2.342 -0.393 -1.283", "H -0.216 -1.008 -2.195", "H 3.014 -0.628 -0.580", "H 3.195 0.192 1.644", "H -1.592 2.433 -0.168", "H -0.603 4.233 -1.155", "H 1.034 3.972 -0.941", "H 0.390 4.057 -2.508", "H 0.511 5.456 -1.528", "H 1.751 1.497 -1.920", "H 1.713 0.379 -2.971", "H -0.617 2.784 -3.859", "H 0.895 2.432 -3.713", "H -2.276 2.590 -2.393", "H -2.362 1.315 -3.259"], "the products' complex": ["Si 4.113 -0.535 0.508", "Si 3.363 -0.803 2.716", "Si 2.643 1.265 3.563", "Si 0.900 2.106 2.235", "Si 1.665 2.379 0.033", "Si 2.379 0.315 -0.826", "Si 0.561 -1.171 -0.811", "Si -0.147 -1.456 1.409", "H -1.775 3.190 -1.181", "Si 1.575 -2.328 2.746", "Si -0.898 0.592 2.279", "F -1.414 -2.536 1.410", "F -2.405 0.047 -3.738", "N -3.367 0.439 -1.339", "O -0.318 1.625 -3.707", "O -3.413 -2.336 -0.705", "O -2.263 -2.492 -3.201", "H 5.267 0.406 0.486", "H 4.572 -1.845 -0.030", "H 4.466 -1.341 3.565", "H 3.781 2.226 3.560", "H 2.177 1.102 4.968", "H 0.437 3.416 2.778", "H 2.793 3.351 0.020", "H 0.573 2.922 -0.821", "H 2.854 0.487 -2.228", "H 0.951 -2.488 -1.385", "H -0.559 -0.613 -1.606", "H 2.008 -3.647 2.209", "H 1.079 -2.523 4.136", "H -1.382 0.406 3.674", "H -2.026 1.104 1.452", "H -2.461 3.492 -1.314", "H -2.994 0.356 -2.336", "H -4.287 0.889 -1.335", "H -2.723 0.998 -0.770", "H -3.439 -0.525 -0.945", "H -0.345 2.055 -2.840", "H -1.107 1.018 -3.713", "H -2.968 -2.505 -1.573", "H -2.753 -2.551 -0.025", "H -2.807 -2.963 -3.849", "H -2.306 -1.529 -3.468"], "saddle 2": ["Si -3.471 0.796 -1.415", "Si -3.335 1.601 0.782", "Si -2.823 3.882 0.607", "Si -0.669 4.091 -0.299", "Si -0.616 3.147 -2.446", "Si -1.331 0.914 -2.367", "Si 0.133 -0.383 -1.063", "Si 0.663 0.667 0.965", "H 1.239 -0.158 2.062", "Si -1.578 0.519 1.910", "Si 0.865 2.996 1.106", "F 2.664 0.656 0.300", "F 2.914 -2.653 2.437", "N 0.401 -3.451 1.875", "O 3.002 -3.069 -1.612", "O 3.743 -1.565 0.526", "O 0.703 -4.404 -0.752", "H -4.450 1.586 -2.216", "H -3.929 -0.623 -1.430", "H -4.661 1.440 1.455", "H -3.819 4.593 -0.246", "H -2.848 4.532 1.949", "H -0.303 5.537 -0.394", "H 0.769 3.215 -2.994", "H -1.494 3.927 -3.366", "H -1.367 0.364 -3.756", "H 1.311 -0.733 -1.904", "H -0.577 -1.663 -0.771", "H -1.621 1.045 3.314", "H -1.993 -0.919 2.042", "H 2.228 3.516 0.802", "H 0.553 3.415 2.506", "H 3.328 -2.100 1.477", "H 1.353 -3.106 2.157", "H -0.284 -2.690 1.941", "H 0.448 -3.801 0.887", "H 0.109 -4.212 2.497", "H 3.703 -3.644 -1.961", "H 2.766 -2.482 -2.350", "H 3.494 -2.104 -0.270", "H 3.297 -0.644 0.423", "H -0.021 -4.086 -1.314", "H 1.505 -3.950 -1.098"], "intermediate 1": ["Si -3.460 0.781 -1.420", "Si -3.311 1.557 0.787", "Si -2.855 3.850 0.617", "Si -0.704 4.101 -0.286", "Si -0.636 3.173 -2.439", "Si -1.324 0.932 -2.377", "Si 0.167 -0.360 -1.096", "Si 0.817 0.697 0.897", "H 1.268 -0.141 2.048", "Si -1.480 0.525 1.848", "Si 0.860 3.032 1.108", "F 2.630 0.693 0.321", "F 2.946 -2.670 2.484", "N 0.333 -3.388 1.864", "O 2.980 -3.105 -1.611", "O 3.799 -1.616 0.538", "O 0.696 -4.420 -0.707", "H -4.451 1.566 -2.211", "H -3.902 -0.643 -1.454", "H -4.628 1.365 1.470", "H -3.862 4.550 -0.233", "H -2.890 4.498 1.960", "H -0.365 5.554 -0.376", "H 0.749 3.262 -2.985", "H -1.520 3.949 -3.356", "H -1.358 0.396 -3.772", "H 1.304 -0.738 -1.987", "H -0.544 -1.632 -0.771", "H -1.534 1.028 3.263", "H -1.875 -0.923 1.986", "H 2.195 3.645 0.837", "H 0.515 3.400 2.514", "H 3.329 -2.190 1.608", "H 1.274 -3.071 2.177", "H -0.324 -2.599 1.881", "H 0.411 -3.767 0.886", "H -0.011 -4.120 2.494", "H 3.660 -3.683 -1.993", "H 2.733 -2.498 -2.329", "H 3.530 -2.145 -0.255", "H 3.370 -0.720 0.434", "H -0.027 -4.155 -1.296", "H 1.494 -3.970 -1.070"], "saddle 3": ["Si -1.037 2.921 2.047", "Si -1.988 0.907 2.774", "Si -0.767 0.173 4.635", "Si 1.427 -0.291 3.951", "Si 2.420 1.659 3.105", "Si 1.148 2.489 1.317", "Si 1.101 0.924 -0.439", "Si 0.411 -1.206 0.281", "H 1.906 -1.875 -0.521", "Si -1.825 -0.688 1.056", "Si 1.428 -1.938 2.272", "F -0.288 -2.342 -0.773", "F 2.465 -2.033 -2.600", "N 0.499 -1.291 -4.401", "O -2.429 0.713 -2.995", "O -0.175 1.467 -4.375", "O -1.891 -2.004 -2.982", "H -1.831 3.492 0.922", "H -1.023 3.930 3.145", "H -3.410 1.138 3.170", "H -0.760 1.208 5.708", "H -1.381 -1.060 5.204", "H 2.225 -0.788 5.112", "H 3.805 1.357 2.643", "H 2.519 2.689 4.178", "H 1.772 3.750 0.815", "H 2.445 0.889 -1.082", "H 0.144 1.430 -1.463", "H -2.526 -1.917 1.545", "H -2.667 -0.176 -0.071", "H 0.684 -3.129 2.779", "H 2.834 -2.375 2.043", "H -0.989 1.288 -3.839", "H -0.388 -1.693 -4.039", "H 0.384 -0.252 -4.444", "H 0.694 -1.660 -5.337", "H 2.154 -1.952 -1.517", "H -2.426 0.994 -2.067", "H -2.307 -0.265 -2.957", "H 1.274 -1.545 -3.753", "H 0.402 1.975 -3.784", "H -1.460 -2.238 -2.137", "H -2.577 -2.674 -3.129"]}, "run_times": ["search by a learned potential (OrbMol-v2) plus a model of solvation (43 atoms): 1,464 s on 32 vCPUs (Intel Xeon).", "convergence of saddles, with the descents to their ends, by B3LYP-D4 in C-PCM water, in PySCF, 5 runs (43 atoms): 2,134 to 10,614 s each on 32 vCPUs (AMD EPYC, Intel Xeon).", "relaxation of the lowest candidates by B3LYP-D4 in C-PCM water, in PySCF, 3 runs (43 atoms): 2,107 to 2,314 s each on 32 vCPUs (AMD EPYC, Intel Xeon).", "vibrations by B3LYP-D4 in C-PCM water, in PySCF, 20 runs (26 to 43 atoms): 543 to 3,030 s each on 32 vCPUs (AMD EPYC, Intel Xeon).", "def2-TZVPD single points in PySCF, in four functionals in SMD water, and in ωB97M-V also in C-PCM and a vacuum, 8 runs (43 atoms): 1,417 to 2,137 s each on 16 vCPUs (AMD EPYC, Intel Xeon).", "search by a learned potential (OrbMol-v2) plus a model of solvation, 3 runs (17 to 26 atoms): 37 to 483 s each on 16 vCPUs (AMD EPYC).", "relaxation of the lowest candidates by B3LYP-D4 in C-PCM water, in PySCF, 2 runs (26 atoms): 52 to 123 s each on 16 vCPUs (AMD EPYC).", "relaxation of the lowest candidates by B3LYP-D4 in C-PCM water, in PySCF, 3 runs (2 to 17 atoms): 12 to 150 s each on 4 vCPUs (AMD EPYC).", "vibrations by B3LYP-D4 in C-PCM water, in PySCF (17 atoms): 161 s on 16 vCPUs (AMD EPYC).", "search by a learned potential (OrbMol-v2) plus a model of solvation, 2 runs (2 atoms): 11 to 13 s each on 4 vCPUs (AMD EPYC).", "vibrations by B3LYP-D4 in C-PCM water, in PySCF, 2 runs (2 atoms): 4 to 7 s each on 4 vCPUs (AMD EPYC).", "def2-TZVPD single points in PySCF, in four functionals in SMD water, and in ωB97M-V also in C-PCM and a vacuum, 4 runs (2 to 26 atoms): 5 to 874 s each on 4 vCPUs (AMD EPYC).", "def2-TZVPD single points in PySCF, in four functionals in SMD water, and in ωB97M-V also in C-PCM and a vacuum (26 atoms): 487 s on 8 vCPUs (Intel Xeon)."]}